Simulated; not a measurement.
{"formula": "ZrPd8Ga2", "space_group": "C2/m", "property": "plasma frequency and Fermi velocity", "method": {"name": "r²SCAN", "program": "The DFT code and BoltzTraP2 26.3.1", "known_error": "In our tests on 28 metals, its plasma frequencies missed the measured ones by 13% in the median and were mostly too high, most of all in the magnets Fe and FeSn, at 1.7 and 2.6 times the measured."}, "notes": ["BoltzTraP2 interpolated the bands from 2576 irreducible k-points. The sums over the Fermi surface are at 300 K, without spin–orbit coupling. The plasma frequency is Drude's, unscreened. All electrons are taken to have one mean free path λ, which isn't calculated. Correlations that make electrons heavier are left out."], "values": {"plasma_frequency_eV": 3.68, "rms_fermi_velocity_1e5_m_per_s": 4.27, "resistivity_times_mean_free_path_1e-16_ohm_m2": 17.0, "lowest_plasma_frequency_eV": 3.19, "highest_plasma_frequency_eV": 3.99, "resistivity_times_mean_free_path_along_best_axis_1e-16_ohm_m2": 14.4, "resistivity_times_mean_free_path_along_worst_axis_1e-16_ohm_m2": 20.7}, "structure": {"cell": {"a": 13.866, "b": 4.091, "c": 6.423, "beta": 112.48}, "sites": [["Zr", "2a", 0, 0, 0], ["Pd", "4i", 0.1075, 0, 0.4673], ["Pd", "4i", 0.1789, 0, 0.9309], ["Pd", "4i", 0.3453, 0, 0.7783], ["Pd", "4i", 0.4619, 0, 0.2703], ["Ga", "4i", 0.2887, 0, 0.3388]], "relaxed_in": "r²SCAN", "starting_structure": "a calculated one from the Alexandria database"}, "ground_state": {"method": "r²SCAN", "program": "dft", "energy_above_hull_meV_per_atom": 75, "magnetic_order": "none"}, "notes_on_the_results": {"notes": ["The plasma frequency is 3.99 eV along b, 3.81 at 30° from [101] and 3.19 at 12° from [10−1], with a root mean square of 3.68. On their own k-mesh, these sums have 0.43 states per eV and atom at the Fermi level.", "The resistivity times λ is 14.4 × 10⁻¹⁶ Ω m² along b, 17.0 at 31° from [101] and 20.7 at 11° from [10−1], with a harmonic mean of 17.0."]}, "run_times": {"this_property": ["r²SCAN single point with band energies, 9 runs (11 atoms, 288 k-points): from 13 s (bands at 348 k-points) to 31 s (bands at 320 k-points) on 16 vCPUs, summing to 3.2 min.", "BoltzTraP2, band interpolation and Boltzmann transport, 4 runs (11 atoms, 6 bands): from 3 s (121 irreducible k-points) to 33 s (2,576 irreducible k-points) on 4 vCPUs (AMD EPYC), summing to 48 s.", "Together these used 54 vCPU-minutes."]}}